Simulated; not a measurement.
{"formula": "YScZn", "space_group": "I4mm", "property": "Bader charges", "method": {"name": "r²SCAN, with Bader's analysis of the density", "program": "our DFT code", "known_error": "In our tests on over 100 crystals, our DFT code's and VASP's mean charges of an element differed by 0.01 e in the median, and by about 0.3 e at most, in perchlorates, where our DFT code's match a calculation with all the electrons."}, "notes": ["A Bader charge is not an oxidation state: in a salt it's usually smaller, and in an alloy it also counts how the atoms share the space.", "Our own script averages the atoms' charges, and gives any maximum of the density on a bond between two like atoms of a non-metal or metalloid to those atoms.", "Electrons between the atoms, as in an electride, count as an atom's unless the density has a maximum there."], "caution": "The crystal's structure or ground state is in some doubt; see the notes after the results.", "values": {"mean_charges_e": {"Y": 0.95, "Sc": 0.83, "Zn": -1.74}, "mean_basin_volumes_Å3": {"Y": 22.4, "Sc": 18.7, "Zn": 29.0}, "electrons_outside_the_atoms_per_formula_unit": 0.03}, "structure": {"cell": {"a": 3.447, "c": 11.848}, "sites": [["Y", "2a", 0, 0, 0], ["Sc", "2a", 0, 0, 0.2897], ["Zn", "2a", 0, 0, 0.6623]], "relaxed_in": "r²SCAN", "starting_structure": "a calculated one from the Alexandria database"}, "ground_state": {"method": "r²SCAN", "program": "our DFT code", "energy_above_hull_meV_per_atom": 57, "magnetic_order": "antiferromagnetic"}, "notes_on_the_results": {"notes": ["The density has maxima away from the nuclei, whose 0.03 electrons per formula unit belong to no atom.", "The remaining notes are on the crystal's structure and ground state.", "Another structure of this formula, one from OQMD in space group Pnma, lies 53 meV per atom below the crystal.", "DFT often gives a metal weak moments that the real one lacks, so this one's may not be real."]}, "run_times": {"this_property": ["Our DFT code, r²SCAN single point with Bader charges, 2 runs (6 atoms, 1,600 k-points, spin-polarised): 2.3 to 3.4 min each on 16 vCPUs (Intel Xeon)."]}}